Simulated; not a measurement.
{"step": "CF* → C* + F*", "face": "Ir(100)", "about": "Part of a network of reactions for the thermal atomic layer deposition of Ir on itself. The slab was cut from the crystal at rev-vdW-DF2's lattice (a = 3.859 Å), and is 7.7 Å thick, with its lowest 60% of atoms held. In rev-vdW-DF2 its surface energy is 22% above that of the lowest face that was tried, (111). In rev-vdW-DF2's tests of this slab with Cl, CO and an adatom, a finer k-mesh than the energies' moved an energy of adsorption by up to 0.009 eV (0.5%), a wider cell (where the site was the same) by 0.02 eV (0.9%), and more held layers by 0.06 eV (3.3%), where the percentages are of those energies' mean size. This face is as it was cut. A real clean Ir(100) takes on a denser, nearly hexagonal top layer, which many adsorbates undo, and which wasn't calculated.", "method": "Plane-wave PAW DFT in our DFT code. rev-vdW-DF2 made the structures and vibrations, from starts that learned potentials proposed, and r²SCAN+rVV10, optB88-vdW and RPBE are single points on those structures. optB88-vdW is close kin to rev-vdW-DF2, so their agreement shows little, and RPBE has no dispersion, so it binds large fragments too weakly. A star marks what is adsorbed. Each fragment is alone in its cell on a clean face, where a film that grows is crowded and rough. Energies are electronic, with no zero-point energy unless they say so. The slab is Ir80, with its lowest 48 atoms held, in a cell of 1.19 nm² by 22.5 Å, with a dipole correction. Its k-mesh is 2×2 shifted for structures and 3×3 shifted for energies, which are extrapolated from a Gaussian smearing of 0.2 eV. Each energy had a search for lower electronic states. rev-vdW-DF2's also tested for a magnet, and the other methods have spin only where it found one. Wavenumbers are with the slab held still, so by the reduced mass the stretch of a bond to one of its atoms is too low, by up to about half where that atom is much the lighter. Reactants and products are each at their lowest found, and apart, from runs that aren't among those timed here. Atoms count as bonded within 1.22 times the sum of their covalent radii plus 0.1 Å, and hollows of different stacking aren't told apart.", "search": "The learned potential PET-MAD began 18 scans and 40 guesses with the bonds half made, and refined the lowest, which it also tried at 24 other places. Another learned potential climbed from 32 copies of the lowest tops. DFT tried 2 of the lowest paths, and a lower one may exist. Moves between sites and conformers are taken to be faster than the step. One calculator jumped between all these structures, which is the likely cause of any warning on its trajectory's energy.", "known_errors": ["Against 15 barriers of small molecules on Ru, Rh, Ir and NiAl, derived from measurements (three are those of functionals that match molecular beams, one of them RPBE), the mean absolute error was 0.41 eV (46% of the mean size) in rev-vdW-DF2, 0.50 (55%) in r²SCAN+rVV10, 0.35 (39%) in optB88-vdW and 0.16 (18%) in RPBE. On average rev-vdW-DF2 put the 7 from the gas 0.56 eV (77%) too low, the 5 splittings on the surface 0.29 eV (31%) too low and the 3 recombinations 0.28 eV (22%) too high. In rev-vdW-DF2, 29 differences between them of over 0.2 eV (0.87 on average) were 58% off, and 86% had the right sign. So rev-vdW-DF2 missed our pass mark (0.2 eV and 25%, with differences under 50% off and 85% right in sign). RPBE met it. Trends between faces are barely tested. No measured case had a halogen, a precursor or a large ligand, or was on Mo or a silicide.", "A random 162 steps were searched again on PET-MAD alone, about three times as hard and from another seed. In rev-vdW-DF2 its top was over 0.1 eV lower (about 14% of a typical barrier) in 24, and that much higher in 11. Only 10 of the lower ones were converged saddles that lead to the products, and those were at most 0.5 eV lower.", "As a test of the program alone, VASP made r²SCAN+rVV10 single points on the same structures for 1099 steps of smaller fragments without spin. Its barriers differed from our DFT code's by a mean 0.004 eV (0.6% of their mean size), and by at most 0.03."], "outcome": "The top is a saddle that was converged on DFT's forces, with a negative curvature along its mode. DFT relaxations from its two sides gave the structures before and after it. Those could stop at 0.05 eV/Å, so either may be a shelf and no true minimum.", "top_above_the_reactants_eV": {"rev-vdW-DF2": 1.31, "r²SCAN+rVV10": 1.4, "optB88-vdW": 1.28, "RPBE": 1.34, "range": "0.12 eV, 9% of their mean size (0.12 eV without RPBE)"}, "reaction_energy_eV": {"rev-vdW-DF2": 0.0, "r²SCAN+rVV10": -0.15, "optB88-vdW": -0.03, "RPBE": 0.1, "range": "0.25 eV, of values near zero (0.15 eV without RPBE)", "signs": "differ, but only by RPBE's"}, "rates": {"about": "By transition-state theory, at kT/h over the highest in free energy of the top and the two sides, with no tunnelling, diffusion or count of equivalent paths. Where two fragments meet, a constant is per site, and is to be multiplied by both coverages. The adsorbate's atoms vibrate harmonically on a rigid slab, with imaginary modes and those under 50 cm⁻¹ raised to that, which understates the entropy of what is loosely bound.", "°C": [200, 300, 400], "forward": {"rev-vdW-DF2_zero_point_change_to_the_top_eV": -0.05, "rev-vdW-DF2_prefactor_over_the_top_at_300_°C_per_s": "8.1e+12", "log10_rate_constant_per_s": {"rev-vdW-DF2": [-0.5, 1.8, 3.5], "r²SCAN+rVV10": [-1.5, 1.1, 2.9], "optB88-vdW": [-0.3, 2.1, 3.7], "RPBE": [-0.9, 1.6, 3.3], "range": [1.2, 1.0, 0.8], "range_without_RPBE": [1.2, 1.0, 0.8]}}, "backward": {"rev-vdW-DF2_zero_point_change_to_the_top_eV": -0.02, "rev-vdW-DF2_prefactor_over_the_top_at_300_°C_per_s": "6.9e+12", "log10_rate_constant_per_s": {"rev-vdW-DF2": [-0.9, 1.5, 3.2], "r²SCAN+rVV10": [-3.4, -0.5, 1.5], "optB88-vdW": [-1.0, 1.5, 3.2], "RPBE": [-0.1, 2.2, 3.8], "range": [3.3, 2.7, 2.3], "range_without_RPBE": [2.5, 2.0, 1.7]}}}, "in_rev-vdW-DF2": {"apart": {"CF*": "C to 4 Ir", "C*": "C to 4 Ir", "F*": "F to 2 Ir"}, "along_the_path": {"before": {"eV_against_the_top_on_the_structures_mesh": -1.29, "parting_C1–F2_Å": 1.35, "bonded": "C to 4 Ir"}, "top": {"eV_against_the_top_on_the_structures_mesh": 0.0, "parting_C1–F2_Å": 1.84, "bonded": "C to 4 Ir; F to 1 Ir"}, "after": {"eV_against_the_top_on_the_structures_mesh": -0.85, "parting_C1–F2_Å": 2.99, "bonded": "C to 5 Ir; F to 1 Ir"}}, "at_the_top": {"bonds_to_the_slab_Å": {"C1–Ir(s)": [2.04, 2.04, 2.09, 2.1], "F2–Ir(s)": [2.22]}, "bader_charge_e": -0.84, "bader_charges_e": {"C1": -0.33, "F2": -0.51}, "work_function_eV": {"clean": 5.81, "with_it": 6.1}, "d_band_centre_of_the_bonded_atoms_when_clean_eV": -2.02, "largest_move_of_a_slab_atom_Å": 0.2, "wavenumbers_cm-1": "292i 128 267 363 422 494", "structure_Å": "C1 0.00 0.00 0.73; F2 -0.79 -0.79 2.19; Ir(s) 1.38 -1.34 0.06; Ir(s) 1.41 1.41 0.08; Ir(s) -1.43 -1.43 0.16; Ir(s) -1.34 1.38 0.06"}}, "run_times": ["a search for a fragment's poses with the learned potential PET-MAD (82 atoms): 173 s on 16 vCPUs (Intel Xeon).", "a search for a step's saddles with the learned potential PET-MAD (82 atoms): 448 s on 16 vCPUs (AMD EPYC).", "rev-vdW-DF2 search for a saddle and its ends in our DFT code, with the learned potential PET-MAD choosing the steps (82 atoms): 716 s on 16 vCPUs (AMD EPYC).", "rev-vdW-DF2 relaxation of a slab in our DFT code (80 atoms): 58 s on 16 vCPUs (Intel Xeon).", "rev-vdW-DF2 single point on a slab in our DFT code, with a search for lower electronic states, 3 runs (80 to 82 atoms): 42 to 417 s each on 16 vCPUs (AMD EPYC).", "r²SCAN+rVV10 single point on a slab in our DFT code, with a search for lower electronic states, 2 runs (80 to 82 atoms): 184 to 517 s each on 16 vCPUs (AMD EPYC, Intel Xeon).", "optB88-vdW single point on a slab in our DFT code, with a search for lower electronic states, 2 runs (80 to 82 atoms): 99 to 106 s each on 16 vCPUs (Intel Xeon).", "RPBE single point on a slab in our DFT code, with a search for lower electronic states, 2 runs (80 to 82 atoms): 54 to 84 s each on 16 vCPUs (Intel Xeon).", "searches for saddles and their ends with a learned potential, and not DFT (82 atoms): 15 s on one shared H100.", "rev-vdW-DF2 force constants of an adsorbate by finite differences in our DFT code (82 atoms): 784 s on 16 vCPUs (Intel Xeon)."]}